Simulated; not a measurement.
{"series": "Wet etching of B(OH)₂–OSi(OH)₃, with 4 further water molecules", "what_changes": "the etchant", "about": "These values are gathered from the members' own records, and the series may have further members that aren't given here. A pair of members is compared in the methods that have both. The methods disagree on it if two put it in opposite orders, each by more than any stated margin, and it's otherwise too close to tell if one is within that margin. Signs are counted likewise. A percentage is null where the mean size is within the margin. Agreement between methods doesn't show that they're right.", "quantities": [{"quantity": "the free-energy barrier at 25 °C, in kJ/mol, as the largest rise from the separate reactants, their complex or an intermediate", "methods_and_checks": ["Each cluster is a free molecule, whose name gives the bond that breaks after a dash, or as atoms 1 and 2 of its SMILES, and one step's rate isn't a film's etch rate. The functionals' values are def2-TZVPD single points by PySCF 2.15.1, in SMD water unless another continuum is named, on B3LYP-D4's structures, which a learned potential proposed, and with B3LYP-D4's vibrations. Any CCSD(T) is Psi4 1.11's DLPNO, with MP2's correction to the basis limit and ωB97M-V's solvation. The separate reactants are the cluster alone, and the etchant with its waters, each at 1 mol/L but for water, which is pure. Every method's barrier is along the path whose top is the lowest found by ωB97M-V, though it may start from a minimum beside that path, and every method's highest free energy is on that same path, which needn't be the lowest by the other methods. These calculations missed their check against measurements. ωB97M-V's barriers are 13 kJ/mol (17%) off on average for molecules in water, and order 49 of 53 clearly different pairs rightly, but its differences are about as far off as the measured ones are large. Against films' etch rates it's 27 kJ/mol (30%) off for Si, Ge and their compounds, and 44 (54%) too low for metals' oxides. It orders only 24 of 35 clear pairs of films rightly, and wrongly makes nitride faster than silica in dilute HF, and Ge slower than Si in H₂O₂.", {"for": ["OH⁻", "H₃O⁺ (hydrolysis)"], "about": "Water's own path also runs in such a bath, so a barrier above water's doesn't mean that this etchant slows the step."}, {"for": ["H₃O⁺ (hydrolysis)"], "about": "H₃O⁺ has to stay beside the bond, and one of its own few waters attacks, so its barrier is probably higher than in a bath. "}], "members": [{"member": "water", "note": "Associative.", "ωB97M-V": 55.9, "PBE0-D3(BJ)": 49.5, "r²SCAN-D4": 41.7, "LC-ωPBE-D3(BJ)": 52.1, "ωB97M-V in C-PCM": 63.0}, {"member": "OH⁻", "note": "Associative.", "ωB97M-V": 40.8, "PBE0-D3(BJ)": 42.0, "r²SCAN-D4": 38.6, "LC-ωPBE-D3(BJ)": 44.2, "ωB97M-V in C-PCM": 44.2}, {"member": "H₃O⁺ (hydrolysis)", "note": "Associative.", "PBE0-D3(BJ)": 61.0, "r²SCAN-D4": 56.6, "LC-ωPBE-D3(BJ)": 65.8, "ωB97M-V in C-PCM": 71.4}, {"member": "HF", "note": "Associative.", "ωB97M-V": 49.6, "PBE0-D3(BJ)": 48.2, "r²SCAN-D4": 38.7, "LC-ωPBE-D3(BJ)": 53.4, "ωB97M-V in C-PCM": 56.7}, {"member": "F⁻", "note": "Associative.", "ωB97M-V": 69.5, "PBE0-D3(BJ)": 68.2, "r²SCAN-D4": 58.7, "LC-ωPBE-D3(BJ)": 80.1, "ωB97M-V in C-PCM": 62.0}, {"member": "HF₂⁻", "note": "Associative.", "ωB97M-V": 45.4, "PBE0-D3(BJ)": 40.7, "r²SCAN-D4": 29.9, "LC-ωPBE-D3(BJ)": 50.0, "ωB97M-V in C-PCM": 42.8}, {"member": "H₃PO₄", "note": "Associative.", "ωB97M-V": 51.5, "PBE0-D3(BJ)": 51.6, "r²SCAN-D4": 46.8, "LC-ωPBE-D3(BJ)": 53.5, "ωB97M-V in C-PCM": 55.3}]}, {"quantity": "the path's highest free energy above the separate reactants at 25 °C, in kJ/mol", "methods_and_checks": ["Each cluster is a free molecule, whose name gives the bond that breaks after a dash, or as atoms 1 and 2 of its SMILES, and one step's rate isn't a film's etch rate. The functionals' values are def2-TZVPD single points by PySCF 2.15.1, in SMD water unless another continuum is named, on B3LYP-D4's structures, which a learned potential proposed, and with B3LYP-D4's vibrations. Any CCSD(T) is Psi4 1.11's DLPNO, with MP2's correction to the basis limit and ωB97M-V's solvation. The separate reactants are the cluster alone, and the etchant with its waters, each at 1 mol/L but for water, which is pure. Every method's barrier is along the path whose top is the lowest found by ωB97M-V, though it may start from a minimum beside that path, and every method's highest free energy is on that same path, which needn't be the lowest by the other methods. These calculations missed their check against measurements. ωB97M-V's barriers are 13 kJ/mol (17%) off on average for molecules in water, and order 49 of 53 clearly different pairs rightly, but its differences are about as far off as the measured ones are large. Against films' etch rates it's 27 kJ/mol (30%) off for Si, Ge and their compounds, and 44 (54%) too low for metals' oxides. It orders only 24 of 35 clear pairs of films rightly, and wrongly makes nitride faster than silica in dilute HF, and Ge slower than Si in H₂O₂.", {"for": ["OH⁻", "H₃O⁺ (hydrolysis)"], "about": "Water's own path also runs in such a bath, so a barrier above water's doesn't mean that this etchant slows the step."}, {"for": ["H₃O⁺ (hydrolysis)"], "about": "H₃O⁺ has to stay beside the bond, and one of its own few waters attacks, so its barrier is probably higher than in a bath. "}], "members": [{"member": "water", "ωB97M-V": 55.9, "PBE0-D3(BJ)": 49.5, "r²SCAN-D4": 41.7, "LC-ωPBE-D3(BJ)": 52.1, "ωB97M-V in C-PCM": 63.0}, {"member": "OH⁻", "ωB97M-V": 13.9, "PBE0-D3(BJ)": 14.4, "r²SCAN-D4": 8.8, "LC-ωPBE-D3(BJ)": 19.9, "ωB97M-V in C-PCM": 6.3}, {"member": "H₃O⁺ (hydrolysis)", "PBE0-D3(BJ)": 61.0, "r²SCAN-D4": 56.6, "LC-ωPBE-D3(BJ)": 65.8, "ωB97M-V in C-PCM": 71.4}, {"member": "HF", "ωB97M-V": 49.6, "PBE0-D3(BJ)": 48.2, "r²SCAN-D4": 38.7, "LC-ωPBE-D3(BJ)": 53.4, "ωB97M-V in C-PCM": 56.7}, {"member": "F⁻", "ωB97M-V": 69.5, "PBE0-D3(BJ)": 68.2, "r²SCAN-D4": 58.0, "LC-ωPBE-D3(BJ)": 80.1, "ωB97M-V in C-PCM": 58.2}, {"member": "HF₂⁻", "ωB97M-V": 45.4, "PBE0-D3(BJ)": 40.7, "r²SCAN-D4": 27.9, "LC-ωPBE-D3(BJ)": 50.0, "ωB97M-V in C-PCM": 42.8}, {"member": "H₃PO₄", "ωB97M-V": 51.5, "PBE0-D3(BJ)": 51.6, "r²SCAN-D4": 46.8, "LC-ωPBE-D3(BJ)": 53.5, "ωB97M-V in C-PCM": 55.3}]}, {"quantity": "the free energy of the whole reaction with the neutral reagent, between separate molecules with no explicit water at 25 °C, in kJ/mol", "methods_and_checks": ["Each cluster is a free molecule, whose name gives the bond that breaks after a dash, or as atoms 1 and 2 of its SMILES, and one step's rate isn't a film's etch rate. The functionals' values are def2-TZVPD single points by PySCF 2.15.1, in SMD water unless another continuum is named, on B3LYP-D4's structures, which a learned potential proposed, and with B3LYP-D4's vibrations. Any CCSD(T) is Psi4 1.11's DLPNO, with MP2's correction to the basis limit and ωB97M-V's solvation. The separate reactants are the cluster alone, and the etchant with its waters, each at 1 mol/L but for water, which is pure.", "Against eight measured equilibria, ωB97M-V's net reactions are 28 kJ/mol (109%) too favourable for the four in which HF replaces a borate's OH, and 6 (47%) off on average for the rest.", {"for": ["HF"], "about": "Against the NBS tables (Wagman et al., J. Phys. Chem. Ref. Data 11, Suppl. 2, 1982), ωB97M-V in SMD hydrates a lone HF 14 kJ/mol (43%) too weakly, and a water 4 kJ/mol (16%) too strongly, which by itself makes the side with HF too high."}], "members": [{"member": "water", "ωB97M-V": -10.5, "PBE0-D3(BJ)": -11.5, "r²SCAN-D4": -11.2, "LC-ωPBE-D3(BJ)": -10.7, "CCSD(T)": -9.6, "ωB97M-V in C-PCM": -9.5}, {"member": "HF", "ωB97M-V": -24.8, "PBE0-D3(BJ)": -24.6, "r²SCAN-D4": -27.4, "LC-ωPBE-D3(BJ)": -23.5, "CCSD(T)": -23.3, "ωB97M-V in C-PCM": -20.8}, {"member": "H₃PO₄", "ωB97M-V": 6.8, "PBE0-D3(BJ)": 7.2, "r²SCAN-D4": 7.4, "LC-ωPBE-D3(BJ)": 7.4, "CCSD(T)": 6.7, "ωB97M-V in C-PCM": 8.0}], "agreement": {"margin": 4.0, "all methods": {"on_each_member's_sign": {"agree": 3, "disagree": 0}, "on_each_pair's_order": {"agree": 3, "disagree": 0}}, "PBE0-D3(BJ) against ωB97M-V": {"on_each_member's_sign": {"agree": 3, "disagree": 0}, "on_each_pair's_order": {"agree": 3, "disagree": 0}, "mean_difference": -0.133, "mean_absolute_difference_as_percent_of_the_mean_size": 3.8, "mean_absolute_difference_in_changes_between_members_as_percent_of_their_mean_size": 4.4}, "r²SCAN-D4 against ωB97M-V": {"on_each_member's_sign": {"agree": 3, "disagree": 0}, "on_each_pair's_order": {"agree": 3, "disagree": 0}, "mean_difference": -0.9, "mean_absolute_difference_as_percent_of_the_mean_size": 9.3, "mean_absolute_difference_in_changes_between_members_as_percent_of_their_mean_size": 10.1}, "LC-ωPBE-D3(BJ) against ωB97M-V": {"on_each_member's_sign": {"agree": 3, "disagree": 0}, "on_each_pair's_order": {"agree": 3, "disagree": 0}, "mean_difference": 0.567, "mean_absolute_difference_as_percent_of_the_mean_size": 5.0, "mean_absolute_difference_in_changes_between_members_as_percent_of_their_mean_size": 4.7}, "CCSD(T) against ωB97M-V": {"on_each_member's_sign": {"agree": 3, "disagree": 0}, "on_each_pair's_order": {"agree": 3, "disagree": 0}, "mean_difference": 0.767, "mean_absolute_difference_as_percent_of_the_mean_size": 5.9, "mean_absolute_difference_in_changes_between_members_as_percent_of_their_mean_size": 5.1}, "ωB97M-V in C-PCM against ωB97M-V": {"on_each_member's_sign": {"agree": 3, "disagree": 0}, "on_each_pair's_order": {"agree": 3, "disagree": 0}, "mean_difference": 2.07, "mean_absolute_difference_as_percent_of_the_mean_size": 14.7, "mean_absolute_difference_in_changes_between_members_as_percent_of_their_mean_size": 9.5}}}]}